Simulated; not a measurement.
{"formula": "Y3Ag4MnS8", "space_group": "C2/m", "property": "magnetic ground state among collinear orders", "method": {"name": "r²SCAN", "program": "dft", "known_error": "On insulators without a U in our tests, it told rightly whether a magnet has a net moment or is an antiferromagnet in 124 of 135, missed measured ordered moments by 0.4 μB on average, and gave an order to 9 of 22 that really have none. Its competing phases and elements may have used any of our builds. Put on one zero, their energies agreed within 0.13 meV per atom in nine of ten, but about one magnetic run in fifty ended in another state."}, "notes": ["The moments are spins alone, and a site's is that within a sphere whose radius is about 0.4 of its atom's shortest bond.", "A label such as Ag1 counts that element's sites, in the structure's order."], "caution": "Some of these results are doubtful; see the notes after them.", "structure": {"cell": {"a": 13.088, "b": 7.788, "c": 7.978, "beta": 124.53}, "sites": [["Ag", "2a", 0, 0, 0], ["Ag", "2b", 0, 0.5, 0], ["Ag", "4f", 0.25, 0.25, 0.5], ["Y", "2c", 0, 0, 0.5], ["Y", "4e", 0.25, 0.25, 0], ["Mn", "2d", 0, 0.5, 0.5], ["S", "4i", 0.2269, 0, 0.2166], ["S", "4i", 0.2509, 0, 0.763], ["S", "8j", 0.0028, 0.2804, 0.2898]], "relaxed_in": "r²SCAN", "starting_structure": "a calculated one from the Alexandria database"}, "values": {"magnetic_order": "ferromagnetic", "kind_of_order_is_decided_in_this_method": true, "net_moment_μB_per_formula_unit": 4.0, "magnetisation_T": 0.14, "site_moments_μB": {"Ag1": -0.04, "Mn": 3.83, "S3": -0.04}, "list_of_orders": [{"order": "parallel spins", "energy_meV_per_magnetic_atom": 0}, {"order": "spins opposed in half of the Mn–Mn pairs at 7.61 Å and none at 7.90 Å", "energy_meV_per_magnetic_atom": 3.4}, {"order": "spins opposed in all of the Mn–Mn pairs at 7.61 Å and none at 7.90 Å", "energy_meV_per_magnetic_atom": 7.2}, {"order": "spins opposed in half of the Mn–Mn pairs at 7.61 Å and half at 7.90 Å", "energy_meV_per_magnetic_atom": 10.6}]}, "ground_state": {"method": "r²SCAN", "program": "dft", "energy_above_hull_meV_per_atom": 55}, "notes_on_the_results": {"notes": ["By their coarse meshes of k-points, the list's energies can be several meV off.", "This is the lowest state found from ten collinear starts. The list's distances and energies, per Mn, are from rougher runs with fewer k-points, on the structure relaxed from parallel spins. With the full k-points, and relaxed only where that promised a gain, the best other state of short period (spins opposed in all of the pairs at 7.61 Å and none at 7.90 Å) lies 7.3 meV per Mn higher. An order that turns over less often, as with two layers up and two down, or unevenly, as with one spin in four, lies closer to parallel spins, at +3.6 meV per Mn with the full k-points, but isn't counted as the best other state. The gap depends on the magnetic order: on the k-points of the final runs in r²SCAN, an order with opposed spins at +7.3 meV per Mn has a gap about 0.4 eV wider than the given order's. The list leaves out further states, from +12.1 up.", "Calculated moments can open a gap as narrow as this crystal's in one that is really a metal, as r²SCAN's do in TaSe₂, though a real gap may also be wider."]}}